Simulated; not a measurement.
{"formula": "Sr6CaMg", "space_group": "I4/mmm", "property": "Bader charges", "method": {"name": "r²SCAN, with Bader's analysis of the density", "program": "our DFT code", "known_error": "In our tests on over 100 crystals, our DFT code's and VASP's mean charges of an element differed by 0.01 e in the median, and by about 0.3 e at most, in perchlorates, where our DFT code's match a calculation with all the electrons."}, "notes": ["Sites are numbered by element in the order of the structure's list, and are given only where an element's atoms differ by 0.05 e or more.", "A Bader charge is not an oxidation state: in a salt it's usually smaller, and in an alloy it also counts how the atoms share the space.", "Our own script averages the atoms' charges, and gives any maximum of the density on a bond between two like atoms of a non-metal or metalloid to those atoms."], "caution": "Some of these results are doubtful; see the notes after them.", "values": {"mean_charges_e": null}, "structure": {"cell": {"a": 6.121, "c": 21.336}, "sites": [["Sr", "4e", 0, 0, 0.2472], ["Sr", "8g", 0, 0.5, 0.1069], ["Ca", "2a", 0, 0, 0], ["Mg", "2b", 0, 0, 0.5]], "relaxed_in": "r²SCAN", "starting_structure": "a calculated one from the Alexandria database"}, "ground_state": {"method": "r²SCAN", "program": "our DFT code", "energy_above_hull_meV_per_atom": 52, "magnetic_order": "ferromagnetic", "kind_of_order_is_decided_in_this_method": false}, "notes_on_the_results": {"notes": ["A run for this analysis departs from the ground state's: a moment differs by 0.68 μB. So one of the two isn't converged, or they are in different states. For that reason its figures, which follow, don't count as the crystal's values.", "Bader charges, in e, as each element's mean: Sr +0.53, Ca −0.99 and Mg −2.17.", "Where an element's atoms differ, their charges by site are: Sr1 +0.07 and Sr2 +0.76.", "The atoms' regions have mean volumes, in Å³, of: Sr 43.4, Ca 64.6 and Mg 74.5.", "The remaining notes are on the crystal's structure and ground state.", "The magnetic order is undecided, since a rougher run with opposed spins, which are slight within the atomic spheres, ended near or below parallel spins and wasn't followed up. DFT often gives a metal weak moments that the real one lacks, so this one's may not be real."]}, "run_times": {"this_property": ["Our DFT code, r²SCAN single point with Bader charges (8 atoms, 243 k-points, spin-polarised): 1.9 min on 4 vCPUs (AMD EPYC)."]}}